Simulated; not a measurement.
{"formula": "Gd3Sb5O12", "space_group": "I-43m", "property": "refractive index and optical absorption", "method": {"name": "r²SCAN by independent particles, moved to HSE06's gap, without excitons, local fields, phonons or spin–orbit coupling", "program": "dft", "known_error": "We have no test on magnets, and in our tests on 54 other crystals with direct gaps over 1.2 eV, it missed the refractive index measured below the gap by 3% on average."}, "notes": ["In a magnet one shift for all transitions is crude, and those within an ion's own shell, which colour many such crystals, are missing. If p, d or f levels of Sb form a band edge, spin–orbit coupling mixes them, which can brighten a weak or forbidden transition, though not one that parity forbids. r²SCAN misplaces the f levels of Gd, so the transitions from or to them are unreliable.", "The remaining notes are on the crystal's structure and ground state.", "The gap in r²SCAN is typically 20 to 30% too narrow, by our tests.", "r²SCAN can choose the wrong magnetic order, or give one to a crystal that really has none."], "caution": "The crystal's structure or ground state is in some doubt; see the notes after the results.", "values": {"refractive_index_at_long_wavelengths": 2.13, "electronic_permittivity": 4.53, "refractive_index_at_589_nm": 2.2, "abbe_number": 21, "onset_of_direct_absorption_at_1_per_μm_eV": 4.27, "onset_above_band_gap_eV": 0.02, "onset_of_direct_absorption_at_10_per_μm_eV": 4.28, "direct_absorption_at_589_nm_per_μm": 0, "efficiency_of_an_ideal_solar_cell_0.5_μm_thick_by_direct_absorption_percent": 0.0}, "structure": {"cell": {"a": 10.886}, "sites": [["Gd", "12d", 0.25, 0.5, 0], ["Sb", "8c", 0.244, 0.244, 0.244], ["Sb", "12e", 0.2817, 0, 0], ["O", "24g", 0.0991, 0.0991, 0.3947], ["O", "24g", 0.1389, 0.1389, 0.6628]], "relaxed_in": "r²SCAN", "starting_structure": "a measured one from the Crystallography Open Database"}, "ground_state": {"method": "r²SCAN", "program": "dft", "energy_above_hull_meV_per_atom": 0, "magnetic_order": "ferrimagnetic", "kind_of_order_is_decided_in_this_method": false}, "notes_on_the_results": {"notes": ["Every transition is moved up by 0.67 eV, which makes the least direct gap 4.27 eV, as in HSE06. The band gap in HSE06 is 4.24 eV, and without phonons nothing is absorbed between the two.", "The transition across r²SCAN's least direct gap, at N, is weak: its Kane energy 2|p|²/m is 0.99 eV, as a mean over polarisations. That is summed over the 2 transitions within about 0.03 eV of the lowest. The first transition at that point whose mean Kane energy is 1 eV or more lies 0.25 eV higher. But absorption is strong just above that gap, so the transition across the least direct gap doesn't describe the edge.", "Up to 11 eV, the mean ε₂, smoothed by 0.1 eV, has peaks of 4.1 at 4.5 eV, 4.7 at 5.7 eV, 5.0 at 6.5 eV and 5.0 at 8.1 eV.", "The onsets share the error of HSE06's gap. In our tests on crystals other than halides to which it gave 4 to 6 eV, HSE06 missed 14 measured band gaps by 0.4 eV on average, nearly always too narrow, and 28 edges of absorption by as much, either way.", "The remaining notes are on the crystal's structure and ground state.", "The magnetic order is undecided, since the lowest states are too close to rank with confidence."]}, "run_times": {"this_property": ["HSE06 single point with band energies (40 atoms, 2×2×2 k-mesh, bands at 2 k-points, spin-polarised): 58 s on 32 vCPUs (AMD EPYC).", "r²SCAN single point with independent-particle optics (40 atoms, 4×4×4 k-mesh, 412 bands, k·p interpolation between the k-points, spin-polarised): 2.8 min on 16 vCPUs (AMD EPYC).", "r²SCAN single point with independent-particle optics (40 atoms, 4×4×4 k-mesh, 1 k-point for the optics, 145 empty bands, spin-polarised): 3.0 min on 16 vCPUs (AMD EPYC).", "Together these used 2.1 vCPU-hours."]}}